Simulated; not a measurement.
{"formula": "K3Ni2F7", "space_group": "I4/mmm", "property": "Bader charges", "method": {"name": "r²SCAN+U (U = 2.4 eV on Ni), with Bader's analysis of the density", "program": "our DFT code", "known_error": "In our tests on over 100 crystals, our DFT code's and VASP's mean charges of an element differed by 0.01 e in the median, and by about 0.3 e at most, in perchlorates, where our DFT code's match a calculation with all the electrons."}, "notes": ["A Bader charge is not an oxidation state: in a salt it's usually smaller, and in an alloy it also counts how the atoms share the space.", "Our own script averages the atoms' charges, and gives any maximum of the density on a bond between two like atoms of a non-metal or metalloid to those atoms.", "The remaining notes are on the crystal's structure and ground state.", "In our tests on five chlorides and bromides, the gap in r²SCAN with a U was up to 1.5 eV too narrow. We have tested no fluoride, whose gap may be several eV too narrow.", "r²SCAN+U can choose the wrong magnetic order, or give one to a crystal that really has none."], "structure": {"cell": {"a": 4.015, "c": 21.018}, "sites": [["K", "2a", 0, 0, 0], ["K", "4e", 0, 0, 0.1845], ["Ni", "4e", 0, 0, 0.4038], ["F", "2b", 0, 0, 0.5], ["F", "4e", 0, 0, 0.3089], ["F", "8g", 0, 0.5, 0.095]], "relaxed_in": "r²SCAN+U (U = 2.4 eV on Ni)", "starting_structure": "a calculated one from the Materials Project"}, "values": {"mean_charges_e": {"K": 0.89, "Ni": 1.48, "F": -0.81}, "mean_basin_volumes_Å3": {"K": 18.2, "Ni": 8.5, "F": 13.9}}, "ground_state": {"method": "r²SCAN+U", "program": "our DFT code", "energy_above_hull_meV_per_atom": 0, "magnetic_order": "antiferromagnetic"}, "run_times": {"this_property": ["Our DFT code, r²SCAN+U single point with Bader charges (24 atoms, 128 k-points, spin-polarised): 44 s on 16 vCPUs (AMD EPYC)."]}}